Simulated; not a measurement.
{"formula": "Zr6AgIn", "space_group": "Pm-3", "property": "electric field gradients and quadrupole couplings", "method": {"name": "r²SCAN", "program": "dft", "known_error": "In our tests on 74 crystals, 83 quadrupole couplings of various elements lay typically 10% from the measured ones, and within 25% four times in five, though small ones can be far off."}, "notes": ["The gradients are for atoms at rest. Vzz is the tensor's principal value of largest size. A coupling is the size of eQVzz/h, for the isotope's tabulated quadrupole moment Q (Stone, IAEA, INDC(NDS)-0833, 2021).", "Spin–orbit coupling is left out, which can move the gradients at and beside In. In our tests it moved some heavy elements' by next to nothing, and Bi's in Bi₂Se₃ by over half."], "values": {"sites": {"Zr": {"Vzz_1e21_V_per_m2": 10.9, "asymmetry": 0.23, "Vzz_axis": "along ⟨100⟩ (towards a neighbouring Zr)", "isotope": "91Zr", "quadrupole_coupling_size_MHz": 46.5, "highest_NQR_line_MHz": 13.8}, "Ag": {"Vzz_1e21_V_per_m2": 0.0}, "In": {"Vzz_1e21_V_per_m2": 0.0}}}, "structure": {"cell": {"a": 5.588}, "sites": [["Zr", "6f", 0.247, 0, 0.5], ["Ag", "1a", 0, 0, 0], ["In", "1b", 0.5, 0.5, 0.5]], "relaxed_in": "r²SCAN", "starting_structure": "a calculated one from the Alexandria database"}, "ground_state": {"method": "r²SCAN", "program": "dft", "energy_above_hull_meV_per_atom": 31, "magnetic_order": "none"}, "run_times": {"this_property": ["r²SCAN single point with electric field gradients (8 atoms, 2,662 k-points): 10 s on 16 vCPUs (AMD EPYC).", "r²SCAN single point with electric field gradients (8 atoms, 1,024 k-points): 15 s on 4 vCPUs (AMD EPYC).", "Together these used 3.7 vCPU-minutes."]}}